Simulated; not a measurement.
{"formula": "RbMg3CdSb3", "space_group": "Pmm2", "property": "effective masses", "method": {"name": "r²SCAN+rVV10 without spin–orbit coupling or phonons, as the bare bands' conductivity masses, averaged over each edge's carriers at 300 K", "program": "The DFT code and BoltzTraP2 26.3.1", "known_error": "In our tests against HSE06 with spin–orbit coupling, r²SCAN's mean masses were 8% off for the electrons of 12 semiconductors and 13% off for the holes of nine, which were mostly too light."}, "notes": ["A carrier's mass is the harmonic mean over directions.", "The distance to the next band is the least at one k-point, among the states within 0.1 eV of the edge.", "Spin–orbit coupling on its heavy atoms can change the masses markedly.", "Coordinates of k are in the reciprocal axes of the conventional cell.", "The remaining notes are on the crystal's structure and ground state.", "Without spin–orbit coupling, a narrow gap in r²SCAN+rVV10 of a compound of Sb, Te, Hg or Tl can be too wide as well as too narrow.", "With spin–orbit coupling a gap in r²SCAN+rVV10 is usually too narrow, so it needn't be nearer the real one than the gap without."], "values": {"electron_mass_mₑ": 0.31, "electron_masses_by_direction_mₑ": {"along a": 0.19, "along b": 0.26, "along c": 1.4}, "electron_density_of_states_mass_mₑ": 0.59, "effective_density_of_conduction_states_at_300_K_per_cm3": 1.1e+19, "conduction_bottom_at": "Γ", "distance_to_the_next_conduction_band_eV": 0.41, "hole_mass_mₑ": 0.68, "hole_masses_by_direction_mₑ": {"along c": 0.4, "along a": 1.0, "along b": 1.1}, "hole_density_of_states_mass_mₑ": 1.7, "effective_density_of_valence_states_at_300_K_per_cm3": 5.8e+19, "valence_top_at": "near k = (0.08, 0.09, 0)", "distance_to_the_next_valence_band_eV": 0.01}, "structure": {"cell": {"a": 4.671, "b": 4.698, "c": 11.192}, "sites": [["Rb", "1a", 0, 0, 0], ["Mg", "1b", 0, 0.5, 0.3343], ["Mg", "1c", 0.5, 0, 0.3339], ["Mg", "1c", 0.5, 0, 0.6615], ["Cd", "1b", 0, 0.5, 0.6626], ["Sb", "1a", 0, 0, 0.4947], ["Sb", "1d", 0.5, 0.5, 0.1953], ["Sb", "1d", 0.5, 0.5, 0.8058]], "relaxed_in": "r²SCAN+rVV10", "starting_structure": "a calculated one from the Open Quantum Materials Database"}, "ground_state": {"method": "r²SCAN+rVV10", "program": "dft", "energy_above_hull_meV_per_atom": 0, "magnetic_order": "none"}, "run_times": {"this_property": ["r²SCAN+rVV10 single point with band energies, 2 runs (8 atoms, 36 k-points): 14 s (bands at 48 k-points) and 16 s (bands at 1 k-point) on 4 vCPUs.", "r²SCAN+rVV10 single point with band energies, 5 runs (8 atoms, 36 k-points): from 11 s (bands at 240 k-points) to 46 s (bands at 320 k-points) on 16 vCPUs, summing to 1.8 min.", "BoltzTraP2, band interpolation and Boltzmann transport (8 atoms, 5 bands, 759 irreducible k-points): 17 s on 4 vCPUs (AMD EPYC).", "Together these used 32 vCPU-minutes."]}}